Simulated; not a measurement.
{"material": "amorphous SiO₂/largely crystalline HfO₂ with an oxide layer of 75% Pa and 25% Ga", "family": "dipole layers between amorphous silica and largely crystalline hafnia", "design": {"dopant": "Pa", "codopant": "Ga", "share": 25}, "added_cations_1e14_per_cm2": {"Ga": 1.81, "Pa": 5.44}, "method": "Learned potentials made this structure. NEP89 quenched the two films, and PET-MAD relaxed them, and then, with every mass set to 25 u, melted the middle of the stack at 5000 K, held it at 3200 K for 4.5 ps, cooled it to 1400 K in 9 ps and then to 100 K, and relaxed it. r²SCAN at 500 eV (PAW, Γ point, dipole correction) then relaxed it for up to 12 steps, towards 0.12 eV/Å. Atoms tagged 0 stayed where the potentials put them, and those tagged 2 moved as one body. The undoped stacks' and crystalline oxides' values were calculated beforehand in the DFT code, with the same PAW files. A threshold shift is the vacuum step of a blank, which is the same stack with a layer of HfO₂, less this stack's.", "check_against_measurements": "This method missed its check: for six elements, differences between mean shifts were 0.32 V off, where 0.25 was allowed and predicting no change gives 0.44. That supports a large change's direction, and not its size. The other quantities are unchecked. No measured shift was compared for Ga. No measured shift was compared for Pa.", "limits": "There is no silicon channel, gate metal or fixed charge, and the layer was put at the interface by hand. The potentials have no explicit long-range electrostatics. PET-MAD's energies favour large dipoles more than r²SCAN's do, so it probably exaggerates differences between layers. The slab's free faces can set its gap. The melt's height is fixed by an assumed volume for each oxide, which the added thickness mostly repeats.", "note": "This is one small glass. Its step scatters from glass to glass by 0.6 to 1.2 V, depending on the layer, so only the mean of many is a prediction. A state's shares are as the DFT code divides it among the atoms, and another division would give other shares.", "zero_of_the_shifts": "The blank only adds HfO₂ to HfO₂, which should shift nothing, yet its vacuum step lies 0.26 ± 0.05 V from that of the stack with no layer, for an unknown cause. So the zero of these shifts is unsure by about that much, and those from the blank were mostly more negative than the measured ones. This layer's mean shift is negative from the blank and positive from the stack with no layer, so the calculation doesn't show which way it moves a threshold.", "threshold_shift_of_all_cells_V": {"mean": -0.136, "standard_error": 0.065, "cells": 128, "mean_from_the_stack_with_no_layer": 0.129}, "r2SCAN": {"vacuum_step_hafnia_less_silica_eV": -0.261, "slab_gap_eV": 2.529, "highest_filled_state_shares": {"O": 0.93, "Si": 0.0, "Hf": 0.04, "Pa": 0.03, "Ga": 0.0}, "lowest_empty_state_shares": {"O": 0.11, "Si": 0.0, "Hf": 0.0, "Pa": 0.88, "Ga": 0.0}, "threshold_shift_V": -0.193, "largest_force_left_eV_per_angstrom": 0.108, "dopants": {"Ga": {"effective_coordination_number": 4.31, "oxygen_bond_angstrom": 1.888, "share_of_its_oxygens_on_Si": 0.71, "share_of_its_oxygens_on_Hf": 0.14}, "Pa": {"effective_coordination_number": 5.88, "oxygen_bond_angstrom": 2.203, "share_of_its_oxygens_on_Si": 0.18, "share_of_its_oxygens_on_Hf": 0.68}}, "Si_O_Si_bridges": 41, "oxygens_on_one_Si": 14, "O_O_bonds": 0}, "structure_from_the_learned_potentials": {"cell_angstrom": [10.5, 10.5, 30.0], "elements": "O O Si Si Si O O O Si O O Si O O Si O Si O Si Si O O O O O Si O Si O O O O Si O Si Si O O Si O O O O Si O O O O O O Si O O Si O O O O O O Si O Si O Si Si O O O Si Si O O O O O O O Hf O O Hf O Hf O Hf Hf O Hf O Hf Hf O O Hf O O O Hf O O O O O O Hf O O Hf O O Hf O O Hf O Hf O Hf O Hf Hf Hf O Hf O Hf O O O Hf O O O O O O O O O Hf O O Hf O O O Pa O O O Pa O Pa O O O Pa O O O Pa O O O O Pa O Ga Ga", "tags": "11100011100110011011101000011110000000100010011110101111001111101011100022111121112122111221121122212221122111211111211112212211121212112211111211111111111111111111111111", "positions_angstrom": [[5.133, 10.012, 11.166], [9.618, 0.697, 10.736], [0.861, 6.412, 11.162], [5.177, 0.056, 7.023], [10.236, 8.836, 7.409], [8.065, 0.122, 8.722], [2.685, 2.871, 12.914], [1.907, 10.33, 10.577], [6.386, 2.831, 11.445], [1.141, 4.42, 7.802], [4.697, 5.555, 5.842], [1.505, 3.374, 11.956], [1.901, 10.154, 18.985], [2.021, 5.082, 5.437], [1.091, 3.98, 6.236], [1.585, 7.791, 11.596], [4.691, 9.568, 12.649], [6.965, 6.523, 6.985], [9.057, 10.013, 9.841], [4.888, 5.013, 9.66], [1.062, 6.302, 9.554], [5.476, 10.496, 8.586], [8.065, 6.722, 9.393], [4.266, 1.364, 6.624], [8.49, 2.088, 6.993], [3.159, 6.142, 5.968], [2.283, 10.496, 5.652], [5.23, 0.645, 10.024], [1.45, 5.025, 11.779], [1.538, 2.522, 10.518], [5.136, 6.518, 10.327], [9.384, 10.019, 6.613], [2.674, 8.983, 6.166], [4.204, 9.258, 6.743], [2.622, 1.268, 6.636], [8.585, 3.684, 6.649], [8.774, 4.814, 7.83], [2.877, 6.382, 7.555], [2.297, 1.233, 9.831], [6.706, 0.15, 6.416], [2.934, 7.616, 5.284], [1.292, 8.655, 6.997], [0.527, 9.913, 12.802], [8.154, 0.487, 7.144], [1.854, 2.555, 6.057], [8.364, 8.876, 10.803], [3.274, 4.792, 9.511], [2.837, 4.168, 17.192], [5.663, 4.074, 10.696], [9.471, 7.399, 7.216], [0.905, 5.456, 15.375], [7.084, 4.106, 6.058], [3.22, 0.996, 15.53], [10.062, 10.129, 14.099], [6.45, 1.62, 10.358], [7.255, 6.712, 11.934], [10.009, 3.853, 5.803], [5.543, 4.683, 8.206], [3.084, 9.515, 12.779], [9.755, 6.631, 11.48], [8.384, 7.26, 10.856], [0.303, 5.459, 16.867], [1.74, 9.388, 11.902], [2.164, 1.002, 8.196], [5.57, 6.698, 11.894], [2.068, 5.464, 8.618], [0.039, 3.028, 12.617], [3.87, 1.521, 10.056], [7.92, 3.089, 11.84], [8.352, 6.4, 7.848], [6.032, 5.204, 6.732], [10.206, 9.215, 8.989], [9.372, 3.399, 23.072], [1.866, 10.26, 22.453], [1.913, 1.714, 20.992], [5.067, 3.864, 19.822], [2.844, 8.281, 20.963], [4.852, 7.15, 19.01], [3.309, 8.66, 22.901], [1.674, 3.787, 19.251], [5.099, 5.852, 21.788], [6.692, 7.038, 17.408], [9.951, 8.744, 24.716], [5.894, 3.842, 21.821], [1.897, 1.665, 24.378], [3.078, 1.623, 22.715], [5.374, 1.89, 19.236], [2.644, 5.387, 20.859], [4.173, 2.234, 14.122], [4.126, 3.442, 22.867], [8.684, 1.481, 22.867], [8.766, 8.504, 19.49], [7.629, 9.021, 21.061], [6.808, 4.816, 23.612], [5.952, 0.072, 21.761], [7.209, 8.79, 18.259], [9.763, 7.094, 22.83], [7.21, 7.806, 24.643], [5.934, 6.68, 23.691], [5.516, 2.406, 12.71], [9.877, 10.235, 22.576], [1.502, 3.616, 22.578], [1.978, 8.711, 24.531], [6.84, 2.127, 22.35], [7.039, 1.014, 19.831], [0.624, 6.986, 24.291], [1.72, 6.875, 22.593], [5.098, 5.644, 16.997], [5.969, 7.573, 20.692], [9.886, 6.79, 19.191], [1.89, 5.091, 24.601], [0.871, 3.562, 17.424], [3.318, 9.112, 16.986], [7.364, 6.687, 19.492], [0.546, 3.264, 20.781], [9.663, 10.274, 19.006], [8.717, 5.303, 22.832], [0.106, 8.619, 20.702], [3.45, 8.838, 19.042], [10.23, 5.158, 21.068], [0.675, 0.047, 20.66], [3.021, 5.236, 22.892], [0.509, 3.448, 24.272], [4.591, 0.643, 17.955], [8.38, 8.603, 23.238], [9.893, 1.483, 24.559], [1.898, 0.081, 16.718], [7.724, 4.468, 21.041], [2.377, 6.118, 15.162], [7.377, 10.396, 23.235], [1.096, 6.882, 20.537], [9.913, 5.274, 24.612], [0.023, 6.252, 14.276], [5.394, 8.451, 22.454], [7.427, 6.907, 22.252], [0.759, 1.59, 17.384], [3.939, 6.827, 23.953], [4.305, 0.084, 23.139], [5.631, 8.174, 15.977], [5.083, 9.452, 20.179], [8.715, 5.158, 19.386], [6.74, 2.741, 17.909], [7.53, 0.294, 16.697], [0.685, 10.333, 24.165], [4.669, 1.565, 21.089], [5.277, 8.06, 12.761], [4.589, 3.999, 14.952], [8.54, 1.371, 18.104], [7.743, 5.147, 17.476], [8.373, 7.36, 16.238], [9.384, 1.162, 13.847], [4.432, 6.106, 14.925], [0.882, 3.792, 15.148], [8.529, 6.853, 14.336], [0.448, 10.063, 15.45], [2.222, 7.029, 18.812], [8.979, 2.664, 16.308], [6.94, 3.768, 15.987], [9.689, 3.396, 18.901], [5.163, 10.463, 13.896], [8.46, 4.337, 14.465], [5.428, 10.298, 16.17], [5.864, 1.922, 15.479], [6.581, 5.94, 14.889], [8.928, 8.966, 14.012], [4.779, 5.663, 12.817], [3.526, 5.216, 18.826], [9.791, 1.663, 21.005], [9.221, 1.866, 12.005], [9.797, 3.001, 14.525]]}, "structure_after_r2SCAN": {"cell_angstrom": [10.5, 10.5, 30.0], "elements": "O O Si Si Si O O O Si O O Si O O Si O Si O Si Si O O O O O Si O Si O O O O Si O Si Si O O Si O O O O Si O O O O O O Si O O Si O O O O O O Si O Si O Si Si O O O Si Si O O O O O O O Hf O O Hf O Hf O Hf Hf O Hf O Hf Hf O O Hf O O O Hf O O O O O O Hf O O Hf O O Hf O O Hf O Hf O Hf O Hf Hf Hf O Hf O Hf O O O Hf O O O O O O O O O Hf O O Hf O O O Pa O O O Pa O Pa O O O Pa O O O Pa O O O O Pa O Ga Ga", "tags": "11100011100110011011101000011110000000100010011110101111001111101011100022111121112122111221121122212221122111211111211112212211121212112211111211111111111111111111111111", "positions_angstrom": [[5.243, 9.942, 11.134], [9.632, 0.765, 10.7], [0.892, 6.466, 11.137], [5.177, 0.056, 7.023], [10.236, 8.836, 7.409], [8.065, 0.122, 8.722], [2.652, 3.0, 12.916], [1.916, 10.304, 10.508], [6.327, 2.763, 11.473], [1.141, 4.42, 7.802], [4.697, 5.555, 5.842], [1.483, 3.405, 11.912], [2.034, 10.187, 18.83], [2.021, 5.082, 5.437], [1.091, 3.98, 6.236], [1.687, 7.801, 11.599], [4.75, 9.538, 12.607], [6.965, 6.523, 6.985], [9.081, 10.055, 9.834], [4.881, 4.963, 9.656], [1.075, 6.347, 9.529], [5.476, 10.496, 8.586], [8.092, 6.745, 9.392], [4.266, 1.364, 6.624], [8.49, 2.088, 6.993], [3.159, 6.142, 5.968], [2.283, 10.496, 5.652], [5.262, 0.62, 10.032], [1.411, 5.047, 11.718], [1.565, 2.517, 10.507], [5.145, 6.468, 10.301], [9.384, 10.019, 6.613], [2.674, 8.983, 6.166], [4.204, 9.258, 6.743], [2.622, 1.268, 6.636], [8.585, 3.684, 6.649], [8.774, 4.814, 7.83], [2.877, 6.382, 7.555], [2.32, 1.227, 9.823], [6.706, 0.15, 6.416], [2.934, 7.616, 5.284], [1.292, 8.655, 6.997], [0.586, 9.935, 12.736], [8.154, 0.487, 7.144], [1.854, 2.555, 6.057], [8.378, 8.938, 10.804], [3.263, 4.766, 9.506], [3.102, 3.819, 17.314], [5.667, 4.016, 10.679], [9.471, 7.399, 7.216], [1.096, 5.454, 15.322], [7.084, 4.106, 6.058], [3.317, 1.051, 15.434], [10.154, 10.111, 14.059], [6.488, 1.596, 10.351], [7.282, 6.796, 11.903], [10.009, 3.853, 5.803], [5.543, 4.683, 8.206], [3.147, 9.659, 12.727], [9.791, 6.726, 11.481], [8.414, 7.331, 10.833], [0.575, 5.464, 16.839], [1.807, 9.413, 11.86], [2.164, 1.002, 8.196], [5.616, 6.642, 11.847], [2.068, 5.464, 8.618], [0.015, 3.055, 12.573], [3.894, 1.478, 10.081], [7.813, 2.997, 12.035], [8.352, 6.4, 7.848], [6.032, 5.204, 6.732], [10.206, 9.215, 8.989], [9.515, 3.475, 22.936], [2.01, 10.336, 22.317], [2.008, 1.813, 20.815], [5.186, 3.934, 19.716], [2.993, 8.369, 20.823], [5.009, 7.191, 18.896], [3.452, 8.736, 22.766], [1.625, 4.162, 19.205], [5.273, 5.929, 21.668], [6.884, 7.088, 17.278], [10.094, 8.819, 24.581], [6.054, 3.925, 21.727], [2.04, 1.741, 24.242], [3.221, 1.699, 22.579], [5.465, 1.959, 19.112], [2.87, 5.51, 20.736], [4.145, 2.451, 14.153], [4.269, 3.518, 22.732], [8.827, 1.556, 22.731], [8.938, 8.531, 19.372], [7.774, 9.091, 20.912], [6.951, 4.892, 23.476], [6.093, 0.134, 21.631], [7.442, 8.82, 18.075], [9.906, 7.169, 22.695], [7.353, 7.882, 24.507], [6.077, 6.756, 23.556], [5.324, 2.261, 12.608], [10.02, 10.311, 22.441], [1.645, 3.691, 22.442], [2.121, 8.787, 24.396], [6.968, 2.19, 22.205], [7.136, 1.098, 19.681], [0.767, 7.062, 24.156], [1.864, 6.951, 22.457], [5.186, 5.701, 16.904], [6.127, 7.626, 20.581], [10.048, 6.812, 19.058], [2.033, 5.166, 24.465], [1.089, 3.559, 17.385], [3.49, 9.176, 16.83], [7.537, 6.75, 19.372], [0.616, 3.334, 20.702], [9.774, 10.345, 18.919], [8.86, 5.379, 22.697], [0.277, 8.662, 20.561], [3.613, 8.873, 18.928], [10.326, 5.238, 20.988], [0.791, 0.109, 20.537], [3.164, 5.312, 22.757], [0.652, 3.524, 24.136], [4.653, 0.701, 17.844], [8.523, 8.679, 23.102], [10.036, 1.559, 24.424], [2.014, 0.114, 16.656], [7.86, 4.52, 20.895], [2.605, 6.026, 15.168], [7.52, 10.472, 23.1], [1.243, 6.914, 20.397], [10.056, 5.35, 24.477], [0.245, 6.297, 14.244], [5.537, 8.527, 22.319], [7.573, 6.985, 22.118], [0.786, 1.606, 17.282], [4.082, 6.902, 23.817], [4.448, 0.16, 23.004], [5.766, 8.184, 15.879], [5.253, 9.502, 20.029], [8.852, 5.198, 19.251], [6.833, 2.781, 17.764], [7.552, 0.39, 16.637], [0.828, 10.409, 24.03], [4.765, 1.604, 20.943], [5.118, 7.954, 12.699], [4.77, 4.149, 14.938], [8.668, 1.429, 18.011], [7.819, 5.148, 17.402], [8.608, 7.304, 16.134], [9.469, 1.132, 13.833], [4.642, 6.299, 14.877], [1.01, 3.784, 15.108], [8.714, 6.789, 14.24], [0.578, 10.045, 15.388], [2.407, 7.069, 18.678], [8.954, 2.688, 16.14], [6.987, 3.804, 15.891], [9.769, 3.387, 18.764], [5.37, 10.252, 13.891], [8.666, 4.488, 14.409], [5.509, 10.372, 16.065], [5.923, 1.98, 15.308], [6.749, 5.987, 14.899], [9.058, 8.916, 13.949], [5.012, 5.548, 12.829], [3.698, 5.273, 18.736], [9.882, 1.72, 20.873], [9.198, 1.837, 12.043], [9.894, 3.049, 14.486]]}, "run_times": ["melt and quench of 2 cells with the learned potential PET-MAD, 64 runs (170 atoms): 2,707 to 6,638 s each on 4 vCPUs (AMD EPYC, Intel Xeon).", "r²SCAN relaxation, 128 runs (170 atoms): 291 to 1,567 s each on 16 vCPUs (AMD EPYC, Intel Xeon).", "HSE06 single point, 4 runs (170 atoms): 476 to 1,054 s each on 16 vCPUs (AMD EPYC, Intel Xeon)."]}